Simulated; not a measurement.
{"formula": "SrZnPF", "space_group": "P4/nmm", "property": "surface energy and band edges", "of": {"face": "(1 0 2)", "termination": "ZnF, with SrP at 0.54 Å beneath it as cut"}, "method": {"name": "r²SCAN on a slab, with HSE06 for the band edges that are marked so", "program": "dft", "known_error": "In our tests on ten faces, ionisation energies were on average 0.4 eV off in HSE06 and 0.8 in r²SCAN, and up to 1.1 and 1.7 too low (MgO), and seven faces' affinities 0.3 and 0.4 eV off on average, and up to 0.9 and 1.2; the surface energy is untested."}, "notes": ["The band edges are the crystal's own, and leave out the face's states in the gap.", "The cut breaks 8.3 Sr–P (3.27 Å), 4.1 Sr–F (2.46 Å), 4.1 Zn–P (2.48 Å) and 4.1 Zn–Zn (2.84 Å) bonds per nm², for the two new faces together.", "The Zn–Zn pairs were taken for bonds by their distances alone. Here those atoms are at most weakly bonded to each other, so those pairs are better read as contacts.", "The slab is bare and stoichiometric. A learned potential (PET-OMat) chose its cut and starting positions, from which r²SCAN relaxed it, with its middle held. A reconstruction may have been missed.", "The remaining notes are on the crystal's structure and ground state.", "The gap in r²SCAN is typically 20 to 30% too narrow, by our tests."], "structure": {"origin_choice": 2, "cell": {"a": 4.013, "c": 9.014}, "sites": [["Sr", "2c", 0.25, 0.25, 0.3412], ["Zn", "2a", 0.75, 0.25, 0], ["P", "2c", 0.25, 0.25, 0.8392], ["F", "2b", 0.75, 0.25, 0.5]], "relaxed_in": "r²SCAN", "starting_structure": "a measured one from the Crystallography Open Database", "slab": {"atoms": 48, "thickness_A": 18.0, "surface_cell": {"a": 4.01, "b": 12.07, "gamma": 90.0}}}, "values": {"surface_energy_J_per_m2": 0.6, "ionisation_energy_eV": 3.8, "electron_affinity_eV": 2.62, "ionisation_energy_hse06_eV": 4.03, "electron_affinity_hse06_eV": 2.32, "gap_at_face_eV": 1.03, "filled_surface_states_above_valence_top_eV": 0.15, "tensile_surface_stress_averaged_over_directions_N_per_m": 1.1, "outer_atoms_move_out_from_slab_middle_A": {"F": 0.04, "Zn": -0.28}}, "ground_state": {"method": "r²SCAN", "program": "dft", "energy_above_hull_meV_per_atom": 0, "magnetic_order": "none"}, "run_times": {"this_property": ["The learned potential PET-OMat, first guess at the structure, which DFT may not use (8 atoms): 9 s on 4 vCPUs (AMD EPYC).", "The learned potential PET-OMat, screening and relaxations of candidate slabs, 3 runs (at most 128 atoms): from 23 s (1 face) to 1.7 min (13 faces) on 16 vCPUs (Intel Xeon), summing to 2.5 min.", "r²SCAN relaxation in a fixed cell, 8 runs (8 k-points, cell with vacuum): from 13 s (24 atoms, 5 steps) to 32 s (40 atoms, 5 steps) on 16 vCPUs (AMD EPYC), summing to 3.0 min.", "r²SCAN single point, 11 runs: from 6 s (8 atoms, 90 k-points) to 47 s (32 atoms, 10 k-points, cell with vacuum) on 4 vCPUs (AMD EPYC), summing to 3.6 min.", "r²SCAN single point, 4 runs (cell with vacuum): from 17 s to 22 s (both of those: 40 atoms, 15 k-points) on 16 vCPUs (AMD EPYC), summing to 80 s.", "r²SCAN single point with band energies, 4 runs (bands at 21 k-points, cell with vacuum): from 33 s (40 atoms, 15 k-points) to 54 s (48 atoms, 10 k-points) on 16 vCPUs (AMD EPYC), summing to 2.7 min.", "r²SCAN single point with band energies, 2 runs (8 atoms, bands at 1 k-point): 6 s (75 k-points) and 7 s (147 k-points) on 4 vCPUs (AMD EPYC).", "HSE06 single point (8 atoms, 147 k-points): 10 s on 16 vCPUs (AMD EPYC).", "HSE06 single point, 4 runs (cell with vacuum): from 2.9 min (24 atoms, 6 k-points) to 4.0 min (32 atoms, 3 k-points) on 16 vCPUs (AMD EPYC), summing to 14 min.", "Together these used 6.6 vCPU-hours.", "These runs were for 4 cuts of its faces together."]}}